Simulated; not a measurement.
{"formula": "Sr2Mg2Zn15", "space_group": "R-3m", "property": "electric field gradients and quadrupole couplings", "method": {"name": "r²SCAN", "program": "dft", "known_error": "In our tests on 74 crystals, 83 quadrupole couplings of various elements lay typically 10% from the measured ones, and within 25% four times in five, though small ones can be far off."}, "notes": ["The gradients are for atoms at rest. Vzz is the tensor's principal value of largest size. A coupling is the size of eQVzz/h, for the isotope's tabulated quadrupole moment Q (Stone, IAEA, INDC(NDS)-0833, 2021). A site's number counts its element's sites in the structure's order."], "caution": "Some of these results are doubtful; see the notes after them.", "structure": {"cell": {"a": 9.194, "c": 13.354}, "sites": [["Sr", "6c", 0, 0, 0.3445], ["Mg", "6c", 0, 0, 0.1041], ["Zn", "9d", 0.5, 0, 0.5], ["Zn", "18f", 0.2907, 0, 0], ["Zn", "18h", 0.164, 0.836, 0.4874]], "relaxed_in": "r²SCAN", "starting_structure": "a calculated one from the Alexandria database"}, "values": {"sites": {"Sr": {"Vzz_1e21_V_per_m2": 0.59, "asymmetry": 0.0, "isotope": "87Sr", "quadrupole_coupling_size_MHz": 4.33, "highest_NQR_line_MHz": 0.722}, "Mg": {"Vzz_1e21_V_per_m2": 0.54, "asymmetry": 0.0, "isotope": "25Mg", "quadrupole_coupling_size_MHz": 2.6, "highest_NQR_line_MHz": 0.78}, "Zn1": {"Vzz_1e21_V_per_m2": 1.2, "asymmetry": 0.44, "Vzz_axis": "at right angles to c", "isotope": "67Zn", "quadrupole_coupling_size_MHz": 3.54, "highest_NQR_line_MHz": 1.03}, "Zn2": {"Vzz_1e21_V_per_m2": 1.99, "asymmetry": 0.87, "Vzz_axis": "at right angles to c", "isotope": "67Zn", "quadrupole_coupling_size_MHz": 5.87, "highest_NQR_line_MHz": 1.59}, "Zn3": {"Vzz_1e21_V_per_m2": 1.27, "asymmetry": 0.14, "Vzz_axis": "at 88° to its shortest bond (to Zn)", "isotope": "67Zn", "quadrupole_coupling_size_MHz": 3.76, "highest_NQR_line_MHz": 1.12}}}, "ground_state": {"method": "r²SCAN", "program": "dft", "energy_above_hull_meV_per_atom": 36, "magnetic_order": "none"}, "notes_on_the_results": {"notes": ["At Zn2, a coarser mesh of k-points changes the gradient by 6%.", "At Zn3, a coarser mesh of k-points changes the gradient by 8%.", "At Sr and Mg, a coarser mesh of k-points may change the gradient by up to a quarter, or by 0.04 × 10²¹ V/m² where it is small.", "Where the asymmetry is near 1, Vzz's sign and axis say little."]}, "run_times": {"this_property": ["r²SCAN single point with electric field gradients, 2 runs (19 atoms): 16 s (7×7×7 k-mesh) and 24 s (9×9×9 k-mesh) on 16 vCPUs (AMD EPYC)."]}}